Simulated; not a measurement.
{"formula": "K2Li2ZrO4", "space_group": "C2/m", "property": "electric field gradients and quadrupole couplings", "method": {"name": "r²SCAN", "program": "dft", "known_error": "In our tests on 74 crystals, 83 quadrupole couplings of various elements lay typically 10% from the measured ones, and within 25% four times in five, though small ones can be far off."}, "notes": ["The gradients are for atoms at rest. Vzz is the tensor's principal value of largest size. A coupling is the size of eQVzz/h, for the isotope's tabulated quadrupole moment Q (Stone, IAEA, INDC(NDS)-0833, 2021). A site's number counts its element's sites in the structure's order.", "The remaining notes are on the crystal's structure and ground state.", "The gap in r²SCAN is typically 20 to 30% too narrow, by our tests."], "caution": "Some of these results are doubtful; see the notes after them.", "values": {"sites": {"K": {"Vzz_1e21_V_per_m2": -2.28, "asymmetry": 0.12, "isotope": "39K", "quadrupole_coupling_size_MHz": 3.32, "highest_NQR_line_MHz": 1.66}, "Li": {"Vzz_1e21_V_per_m2": 0.09, "asymmetry": 0.86, "Vzz_axis": "at 69° to its shortest bond (to O)", "isotope": "7Li", "quadrupole_coupling_size_MHz": 0.087, "highest_NQR_line_MHz": 0.049}, "Zr": {"Vzz_1e21_V_per_m2": 10.6, "asymmetry": 0.5, "isotope": "91Zr", "quadrupole_coupling_size_MHz": 45.2, "highest_NQR_line_MHz": 13.0}, "O1": {"Vzz_1e21_V_per_m2": 1.55, "asymmetry": 0.29, "isotope": "17O", "quadrupole_coupling_size_MHz": 0.959, "highest_NQR_line_MHz": 0.283}, "O2": {"Vzz_1e21_V_per_m2": -1.12, "asymmetry": 0.81, "isotope": "17O", "quadrupole_coupling_size_MHz": 0.693, "highest_NQR_line_MHz": 0.189}}}, "structure": {"cell": {"a": 12.031, "b": 3.292, "c": 6.265, "beta": 110.34}, "sites": [["K", "4i", 0.14, 0, 0.5624], ["Li", "4i", 0.3178, 0, 0.0172], ["Zr", "2a", 0, 0, 0], ["O", "4i", 0.1866, 0, 0.1373], ["O", "4i", 0.4834, 0, 0.209]], "relaxed_in": "r²SCAN", "starting_structure": "a calculated one from the Alexandria database"}, "ground_state": {"method": "r²SCAN", "program": "dft", "energy_above_hull_meV_per_atom": 1, "magnetic_order": "none"}, "notes_on_the_results": {"notes": ["Where the asymmetry is near 1, Vzz's sign and axis say little."]}, "run_times": {"this_property": ["r²SCAN single point with electric field gradients (9 atoms, 384 k-points): 22 s on 4 vCPUs (Intel Xeon)."]}}